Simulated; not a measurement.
{"formula": "La2Ti2SiO9", "space_group": "C2/m", "property": "surface energy and band edges", "of": {"face": "(0 1 0)", "termination": "Ti (out of TiO4), with 4 O (out of TiO4) at 0.10 Å and O at 0.21 Å beneath it as cut"}, "method": {"name": "r²SCAN on a slab, with HSE06 for the band edges that are marked so", "program": "dft", "known_error": "In our tests on ten faces, ionisation energies were on average 0.4 eV off in HSE06 and 0.8 in r²SCAN, and up to 1.1 and 1.7 too low (MgO), and seven faces' affinities 0.3 and 0.4 eV off on average, and up to 0.9 and 1.2; the surface energy is untested."}, "notes": ["The band edges are the crystal's own, and leave out the face's states in the gap.", "The cut isn't flat, but goes round some atoms.", "The cut breaks 19.7 La–O (2.39 to 2.98 Å) and 3.3 Ti–O (1.88 Å) bonds per nm², for the two new faces together.", "The slab is bare and stoichiometric. A learned potential (PET-OMat) chose its cut and starting positions, from which r²SCAN relaxed it, with its middle held. A reconstruction may have been missed.", "The remaining notes are on the crystal's structure and ground state.", "In a wide-gap oxide of Ti, V, Nb, Ta, Mo or W, the gap in r²SCAN is typically 0 to 15% below the measured edge of absorption, by our tests."], "caution": "Some of these results are doubtful; see the notes after them.", "structure": {"cell": {"a": 17.025, "b": 5.744, "c": 7.66, "beta": 111.09}, "sites": [["La", "4i", 0.1057, 0, 0.6947], ["La", "4i", 0.2114, 0, 0.3042], ["Ti", "4g", 0, 0.2412, 0], ["Ti", "4i", 0.4187, 0, 0.5523], ["Si", "4i", 0.3382, 0, 0.0208], ["O", "4h", 0, 0.2783, 0.5], ["O", "4i", 0.0242, 0, 0.1779], ["O", "4i", 0.2451, 0, 0.8695], ["O", "4i", 0.3463, 0, 0.2368], ["O", "4i", 0.4726, 0, 0.814], ["O", "8j", 0.1169, 0.2576, 0.0126], ["O", "8j", 0.1605, 0.2604, 0.4819]], "relaxed_in": "r²SCAN", "starting_structure": "a measured one from the Crystallography Open Database", "slab": {"atoms": 168, "thickness_A": 17.2, "surface_cell": {"a": 7.66, "b": 15.96, "gamma": 84.5}}}, "values": {"surface_energy_J_per_m2": 1.31, "ionisation_energy_eV": 6.97, "electron_affinity_eV": 3.87, "ionisation_energy_hse06_eV": 7.67, "electron_affinity_hse06_eV": 3.42, "gap_at_face_eV": 2.51, "filled_surface_states_above_valence_top_eV": 0.59, "tensile_surface_stress_averaged_over_directions_N_per_m": -0.4, "outer_atoms_move_out_from_slab_middle_A": {"Ti": -0.22}}, "ground_state": {"method": "r²SCAN", "program": "dft", "energy_above_hull_meV_per_atom": 0, "magnetic_order": "none"}, "notes_on_the_results": {"notes": ["The surface stress isn't converged with thickness: a thinner slab gives 0.0 N/m."]}, "run_times": {"this_property": ["The learned potential PET-OMat, first guess at the structure, which DFT may not use (28 atoms): 14 s on 4 vCPUs (Intel Xeon).", "The learned potential PET-OMat, screening and relaxations of candidate slabs, 3 runs (at most 128 atoms): from 3.4 min (1 face) to 20 min (16 faces) on 16 vCPUs, summing to 32 min.", "r²SCAN relaxation in a fixed cell (112 atoms, 4 k-points, cell with vacuum, 9 steps): 7.2 min on 16 vCPUs (Intel Xeon).", "r²SCAN single point (112 atoms, 6 k-points, cell with vacuum): 4 s on one H100 GPU.", "r²SCAN single point, 2 runs (28 atoms, 48 k-points): 33 to 53 s each on 4 vCPUs.", "r²SCAN relaxation in a fixed cell, 5 runs (cell with vacuum): from 37 s (56 atoms, 9 k-points, 9 steps) to 3.1 min (168 atoms, 4 k-points, 9 steps) on 16 vCPUs (AMD EPYC), summing to 8.7 min.", "r²SCAN single point, 9 runs: from 15 s (56 atoms, 6 k-points, cell with vacuum) to 99 s (168 atoms, 6 k-points, cell with vacuum) on 16 vCPUs (AMD EPYC), summing to 6.4 min.", "r²SCAN single point with band energies, 3 runs (cell with vacuum): from 85 s (84 atoms, 12 k-points, bands at 22 k-points) to 3.4 min (168 atoms, 6 k-points, bands at 17 k-points) on 16 vCPUs (AMD EPYC), summing to 8.3 min.", "r²SCAN single point with band energies, 2 runs (28 atoms, bands at 1 k-point): 14 s (16 k-points) and 20 s (30 k-points) on 4 vCPUs (AMD EPYC).", "HSE06 single point with band energies (28 atoms, 16 k-points, bands at 2 k-points): 25 s on 16 vCPUs (AMD EPYC).", "HSE06 single point, 3 runs (cell with vacuum): from 53 s (56 atoms, 6 k-points) to 2.5 min (112 atoms, 2 k-points) on 16 vCPUs (AMD EPYC), summing to 5.7 min.", "Together these used 18 vCPU-hours and 4 s of an H100.", "These runs were for 3 cuts of its faces together."]}}